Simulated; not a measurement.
{"formula": "YScAu2Ga2", "space_group": "P-3m1", "property": "orbital make-up of the electronic states", "method": {"name": "r²SCAN, with Löwdin's projections of the states", "program": "our DFT code", "known_error": "In our tests on 61 crystals, our DFT code and VASP agreed within 0.05 eV on a centre and 1 point on a share nine times in ten, but another choice of orbitals often changes a share by 10 to 60% of itself, and typically moves a centre by 0.1 eV, or by 0.3 for an early metal's d and 0.7 for a metal's p."}, "notes": ["Our DFT code projects the states on free atoms' orbitals, made orthogonal by Löwdin's method, and our own script averages over energy, so counts and shares are approximate.", "A shell's centre is the mean energy of the middle 80% of its filled states, over all its element's atoms, and its marks are the means around their 10% and 90% points. Its count includes its share of the bonds, so a formally empty shell has one too.", "Energies are from the Fermi level, and states are counted down to −12 eV, or −17 for Y 4d, Sc 3d, Ga 4s and Ga 4p. A shell may have gaps between its marks, so its centre is a mean and needn't be a level. Weight in a distant band can pull a mark far out, and the centre too.", "Densities of states are of both spins, and are converged to about 5%, except beside narrow peaks and in dips. Those at the Fermi level are averaged over about 0.1 eV, so beside a steep edge they take in its tail.", "The rest of the states lies in shells that aren't named, such as most elements' outer s, or in no orbital, as between the atoms. Most metals' empty p shells aren't projected on, so their neighbours' counts and shares take in part of that weight.", "The d shells of Y and Sc are wide enough to take in part of the neighbours' states, so their weight in the filled states and at the Fermi level can be too high.", "These states are calculated without spin–orbit coupling, which would split Au 5d."], "values": {"filled_shells": {"Y 4d": {"electrons_per_atom": 2.0, "centre_eV": -2.63, "lower_mark_eV": -6.8, "upper_mark_eV": -0.3}, "Sc 3d": {"electrons_per_atom": 1.9, "centre_eV": -2.39, "lower_mark_eV": -6.6, "upper_mark_eV": -0.3}, "Au 5d": {"electrons_per_atom": 9.5, "centre_eV": -5.4, "lower_mark_eV": -6.4, "upper_mark_eV": -4.3}, "Ga 4s": {"electrons_per_atom": 1.3, "centre_eV": -6.91, "lower_mark_eV": -9.0, "upper_mark_eV": -2.7}, "Ga 4p": {"electrons_per_atom": 2.7, "centre_eV": -2.86, "lower_mark_eV": -6.4, "upper_mark_eV": -0.6}}, "states_at_the_fermi_level_per_eV_per_atom": 0.33, "mean_states_per_eV_per_atom_in_ranges_from_the_fermi_level": {"−1.5 to 0 eV": 0.5, "−0.3 to 0 eV": 0.37, "0 to 0.3 eV": 0.31, "0 to 1.5 eV": 0.52}, "shares_at_the_fermi_level_percent": {"Ga 4p": 30, "Y 4d": 29, "Sc 3d": 24, "Au 5d": 7, "Ga 4s": 1, "the rest": 8}, "states_at_the_fermi_level_per_eV_per_atom_of_its_element": {"Y 4d": 0.59, "Sc 3d": 0.48, "Au 5d": 0.074, "Ga 4s": 0.009, "Ga 4p": 0.3}}, "structure": {"cell": {"a": 4.434, "c": 6.888}, "sites": [["Y", "1a", 0, 0, 0], ["Sc", "1b", 0, 0, 0.5], ["Au", "2d", "1/3", "2/3", 0.2796], ["Ga", "2d", "1/3", "2/3", 0.7163]], "relaxed_in": "r²SCAN", "starting_structure": "a calculated one from the Alexandria database"}, "ground_state": {"method": "r²SCAN", "program": "our DFT code", "energy_above_hull_meV_per_atom": 6, "magnetic_order": "none"}, "notes_on_the_results": {"notes": ["Within 1.5 eV of the Fermi level the density of states, per eV and atom and averaged over about 0.1 eV, is highest (0.92) at +0.50 eV. It stays above half of that from +0.33 to +1.23 eV. Within 1.5 eV of the Fermi level it is lowest (0.30) at +0.15 eV."]}, "run_times": {"this_property": ["Our DFT code, r²SCAN single point with density of states (6 atoms, 405 k-points, 2,890-point k-mesh for the density of states): 10 s on 16 vCPUs (AMD EPYC)."]}}